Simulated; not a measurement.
{"formula": "LiCe2N3", "space_group": "Immm", "property": "refractive index and optical absorption", "method": {"name": "r²SCAN by independent particles, moved to HSE06's gap, without excitons, local fields, phonons or spin–orbit coupling", "program": "dft", "known_error": "In our tests on 54 crystals with direct gaps over 1.2 eV, it missed the refractive index measured below the gap by 3% on average, while Abbe numbers were about a quarter too high, and absorption near the edge was often only half the measured."}, "notes": ["r²SCAN misplaces the f levels of Ce, so the transitions from or to them are unreliable.", "The onsets share the error of HSE06's gap. In our three tests on gaps that end in an empty f level, HSE06 without spin–orbit coupling lay 0 to 1.1 eV above the measured optical gap.", "The remaining notes are on the crystal's structure and ground state.", "The gap in r²SCAN is typically 20 to 30% too narrow, by our tests."], "values": {"refractive_index_at_long_wavelengths": 2.84, "electronic_permittivity": 8.07, "refractive_index_at_589_nm": 3.2, "refractive_index_at_589_nm_by_polarisation": {"along a": 3.26, "along b": 3.22, "along c": 3.13}, "birefringence_at_long_wavelengths": 0.093, "birefringence_at_589_nm": 0.129, "abbe_number": null, "onset_of_direct_absorption_at_1_per_μm_eV": 2.5, "onset_above_band_gap_eV": 0.54, "onset_of_direct_absorption_at_10_per_μm_eV": 2.73, "direct_absorption_at_589_nm_per_μm": 0, "efficiency_of_an_ideal_solar_cell_0.5_μm_thick_by_direct_absorption_percent": 9.5}, "structure": {"cell": {"a": 3.628, "b": 4.461, "c": 11.166}, "sites": [["Li", "2a", 0, 0, 0], ["Ce", "4i", 0, 0, 0.3446], ["N", "2d", 0.5, 0, 0.5], ["N", "4j", 0.5, 0, 0.2068]], "relaxed_in": "r²SCAN", "starting_structure": "a calculated one, made by putting other elements into a structure from the Materials Project or the Crystallography Open Database and relaxing it with the learned potential PET-OMat"}, "ground_state": {"method": "r²SCAN", "program": "dft", "energy_above_hull_meV_per_atom": 13, "magnetic_order": "none"}, "notes_on_the_results": {"notes": ["Every transition is moved up by 1.05 eV, which makes the least direct gap 2.35 eV, as in HSE06. The band gap in HSE06 is 1.96 eV, and without phonons nothing is absorbed between the two.", "The transition across r²SCAN's least direct gap, at Γ, is forbidden or nearly so: its Kane energy 2|p|²/m is under 0.01 eV. No transition at that point up to 3.0 eV higher has a mean Kane energy of 1 eV.", "The polarisations' onsets lie close together: their spread, from where one reaches 1 per μm to where all do, is 0.08 eV.", "Up to 9 eV, the mean ε₂, smoothed by 0.1 eV, has peaks of 10 at 3.6 eV and 6.5 at 7.4 eV.", "The mean index rises by 0.5737 from 656 to 486 nm, for an Abbe number of 3.8, which doesn't count, since the crystal absorbs at or near those wavelengths.", "Sunlight (AM1.5G) offers 15.5 mA/cm² above the band gap of 1.96 eV, of which a film 500 nm thick on a mirror, with no reflection at its front, absorbs 6.3 by direct transitions. With only the radiative loss of a perfect absorber with that gap, a film's efficiency would be 9.5%. With so indirect a gap a real film also absorbs with a phonon's help, as silicon does, and could be far more efficient."]}, "run_times": {"this_property": ["HSE06 single point with band energies (6 atoms, 243 k-points, bands at 5 k-points): 1.7 min on 16 vCPUs (Intel Xeon).", "r²SCAN single point with independent-particle optics (6 atoms, 200 k-points, 100-point k-mesh for the optics, 65 bands, k·p interpolation between the k-points): 63 s on 4 vCPUs (Intel Xeon).", "r²SCAN single point with independent-particle optics (6 atoms, 200 k-points, 1 k-point for the optics, 33 empty bands): 20 s on 4 vCPUs (Intel Xeon).", "Together these used 32 vCPU-minutes."]}}